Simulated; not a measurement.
{"formula": "SrBi2Ta2O9", "space_group": "I4/mmm", "property": "thermal expansion", "method": {"name": "harmonic phonons by finite displacements in r²SCAN", "program": "Our DFT code for the forces and phonopy 4.13 for the interpolation, with our own scripts for the force constants and sums", "known_error": "In our tests of r²SCAN, 11 of 136 crystals with a measured structure had an imaginary mode, and in 7 crystals whose lowest mode was at 20i to 73i cm⁻¹, VASP's lay within 9 cm⁻¹ of it."}, "notes": ["Wavevectors q are in the reciprocal axes of the conventional cell.", "The vibrations are calculated without spin–orbit coupling, which can shift them with such heavy atoms.", "The remaining notes are on the crystal's structure and ground state.", "A real form can lie above another if it is made at high pressure or temperature. DFT can also misrank two forms, as r²SCAN puts rutile above anatase, and hcp Co above bcc.", "With spin–orbit coupling a gap in r²SCAN is usually too narrow, so it needn't be nearer the real one than the gap without."], "structure": {"cell": {"a": 3.905, "c": 24.673}, "sites": [["Sr", "2a", 0, 0, 0], ["Bi", "4e", 0, 0, 0.2005], ["Ta", "4e", 0, 0, 0.4138], ["O", "2b", 0, 0, 0.5], ["O", "4d", 0, 0.5, 0.25], ["O", "4e", 0, 0, 0.3377], ["O", "8g", 0, 0.5, 0.0774]], "relaxed_in": "r²SCAN", "starting_structure": "a calculated one from the Materials Project"}, "values": {"mean_linear_expansion_at_300_K_1e-6_per_K": null}, "ground_state": {"method": "r²SCAN", "program": "our DFT code", "energy_above_hull_meV_per_atom": 21, "magnetic_order": "none"}, "notes_on_the_results": {"notes": ["No expansion was calculated, since the quasi-harmonic approximation needs every phonon to be real.", "There are imaginary modes at 10 of the 10 wavevectors that were calculated. The lowest calculated mode is 109i cm⁻¹ at q = (1/2, 1/2, 0). It has 69% of its kinetic energy on O and 29% on Bi. O moves furthest. So the crystal would distort at 0 K, unless zero-point motion prevents it. Heat can make such a structure stable, which harmonic phonons can't show.", "The remaining notes are on the crystal's structure and ground state.", "The crystal lies 21 meV per atom above another structure of this formula, a measured one (COD 1525918) in space group Cmc2_1.", "Without spin–orbit coupling, a wide gap in r²SCAN of an oxide of Bi is typically within about 10% of the measured edge of absorption."]}, "run_times": {"this_property": ["Our DFT code, r²SCAN single point (14 atoms, 256 k-points): 18 s on 4 vCPUs (AMD EPYC).", "Our DFT code, r²SCAN single point, 86 runs: from 16 s (14 atoms, 256 k-points) to 2.9 min (56 atoms, 64 k-points) on 16 vCPUs (AMD EPYC), summing to 1.9 h.", "Our DFT code, r²SCAN DFPT permittivity and Born charges with their ground state (14 atoms, 49 k-points, further k-points of its own for the field's response): 11 s on 16 vCPUs (AMD EPYC).", "phonopy, phonon spectrum and thermal properties from given force constants (14 atoms): 5 s on 4 vCPUs (Intel Xeon).", "phonopy, phonon density of states from given force constants (14 atoms): 3 s on 4 vCPUs (Intel Xeon).", "Together these used 31 vCPU-hours."]}}